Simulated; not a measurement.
{"formula": "Ag6RuF12", "space_group": "R-3", "property": "Mössbauer parameters", "of": {"nucleus": "99Ru"}, "method": {"name": "r²SCAN", "program": "dft", "known_error": "In our tests its isomer shifts missed 11 measured ones by 0.06 mm/s on average, of a range of 1.9."}, "notes": ["The parameters are for atoms at rest. Velocities are for the γ ray of 89.4 keV. The coupling is eQVzz, for the excited level's tabulated quadrupole moment Q of +231 mb (Stone, IAEA, INDC(NDS)-0833, 2021).", "The hyperfine field rests on the calculated magnetic order, leaves out its orbital and dipolar parts, which can be as large, and isn't given as a value. In our tests on two oxides, with parallel spins, it was 0.9 and 2.9 times the measured one.", "The isomer shift is against Ru metal, from the density at the nucleus by a straight line that is fitted to the measured shifts of 11 sites. Four of those are complex ions, which we calculated in salts of our own choice. We haven't compared this nucleus's calculated couplings with measured ones.", "The gradients are those of the magnetic state, whose order, uneven filling of the orbitals or slight distortion can give a site a gradient or an asymmetry that the structure's symmetry forbids.", "The gradient at Ru depends on how its open d shell is filled, which spin–orbit coupling, left out here, can change. In our tests on four salts of Fe with nearly degenerate d orbitals, the splittings were mostly 1.6 to 3 times too large.", "The remaining notes are on the crystal's structure and ground state.", "r²SCAN can choose the wrong magnetic order, or give one to a crystal that really has none."], "caution": "The crystal's structure or ground state is in some doubt; see the notes after the results.", "values": {"sites": {"Ru": {"isomer_shift_mm_per_s": -0.23, "quadrupole_coupling_mm_per_s": 0.45, "Vzz_1e21_V_per_m2": 5.83, "asymmetry": 0, "Vzz_axis": "along c", "contact_hyperfine_field_T": null}}}, "structure": {"cell": {"a": 10.084, "c": 9.777}, "sites": [["Ag", "18f", 0.0348, 0.2475, 0.6466], ["Ru", "3a", 0, 0, 0], ["F", "18f", 0.0159, 0.2261, 0.3943], ["F", "18f", 0.0526, 0.1772, 0.8924]], "relaxed_in": "r²SCAN", "starting_structure": "a calculated one from the Alexandria database"}, "ground_state": {"method": "r²SCAN", "program": "dft", "energy_above_hull_meV_per_atom": 12, "magnetic_order": "antiferromagnetic"}, "notes_on_the_results": {"notes": ["At Ru the calculation gives a contact hyperfine field of size 42.1 T.", "By Löwdin's projections, Ru's d orbitals hold 5.78 electrons, and dxy + dx²−y² − (dxz + dyz)/2 − dz² is +0.07, with z along the axis of Vzz. These counts move charge from anions to cations, so they compare only between sites with like neighbours, and to about 0.03 electron. A positive imbalance makes Vzz more positive, but uneven p orbitals, which aren't counted, often outweigh it.", "The remaining notes are on the crystal's structure and ground state.", "Without a U, the gap in r²SCAN of a compound with moments on an open d shell can be several times too narrow.", "The ground state leaves out spin–orbit coupling, which is strong on Ru, and can change or remove the moments, and with them the order and any gap."]}, "run_times": {"this_property": ["r²SCAN single point with electric field gradients (38 atoms, 162 k-points, spin-polarised): 1.7 min on 16 vCPUs (AMD EPYC).", "r²SCAN single point (38 atoms, 162 k-points, spin-polarised): 2.4 min on 16 vCPUs (AMD EPYC).", "Together these used 65 vCPU-minutes."]}}